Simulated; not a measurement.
{"formula": "Cs3Be2F8", "space_group": "R-3m", "property": "magnetic ground state among collinear orders", "method": {"name": "r²SCAN", "program": "dft", "known_error": "On oxides and halides that come out as metals without a U in our tests, it told rightly whether a magnet has a net moment or is an antiferromagnet in 25 of 44, and gave moments to 32 of 38 that have no magnetic order. Its competing phases and elements may have used any of our builds. Put on one zero, their energies agreed within 0.13 meV per atom in nine of ten, but about one magnetic run in fifty ended in another state."}, "notes": ["The moments are spins alone, and a site's is that within a sphere whose radius is about 0.4 of its atom's shortest bond.", "A label such as F1 counts that element's sites, in the structure's order.", "r²SCAN can give a metal moments that are too large, or that the real one lacks, and can choose the wrong order."], "caution": "Some of these results are doubtful; see the notes after them.", "structure": {"cell": {"a": 6.039, "c": 22.536}, "sites": [["Cs", "3a", 0, 0, 0], ["Cs", "6c", 0, 0, 0.2085], ["Be", "6c", 0, 0, 0.4122], ["F", "6c", 0, 0, 0.3435], ["F", "18h", 0.1406, 0.8594, 0.5663]], "relaxed_in": "r²SCAN", "starting_structure": "a calculated one from the Alexandria database"}, "values": {"magnetic_order": "ferromagnetic", "kind_of_order_is_decided_in_this_method": false, "net_moment_μB_per_formula_unit": 1.0, "magnetisation_T": 0.049, "site_moments_μB": {"F1": 0.15, "F2": 0.09}, "spin_polarisation_at_fermi_level_percent": -100, "whole_band_gap_of_the_insulating_spin_eV": 8.6, "list_of_orders": [{"order": "parallel spins", "energy_meV_per_magnetic_atom": 0}, {"order": "spins opposed in 1/3 of the F1–F1 pairs at 3.52 Å and none at 7.06 Å", "energy_meV_per_magnetic_atom": 2.3}, {"order": "spins opposed in none of the F1–F1 pairs at 3.52 Å and all at 7.06 Å", "energy_meV_per_magnetic_atom": 2.4}, {"order": "spins opposed in 1/3 of the F1–F1 pairs at 3.52 Å and all at 7.06 Å", "energy_meV_per_magnetic_atom": 4.8}]}, "ground_state": {"method": "r²SCAN", "program": "dft", "energy_above_hull_meV_per_atom": 48}, "notes_on_the_results": {"notes": ["By their coarse meshes of k-points, the list's energies can be several meV off.", "The polarisation is averaged over about 0.1 eV, and is negative since it favours the minority spin.", "The magnetic order is undecided, since the lowest states are too close to rank with confidence. One of them has opposed spins and no net moment, and the values are for another.", "No state is clearly lower than this one, of those found from nine collinear starts. The list's distances and energies, per F, are from rougher runs with fewer k-points, on the structure relaxed from parallel spins. With the full k-points, and relaxed only where that promised a gain, the best other state lies 2.3 meV per F higher. The list leaves out the state without moments, which lies at +12.3. One rougher run, whose opposed spins are slight within the atomic spheres, ended 1.8 meV per F above parallel spins, and isn't counted among the other states.", "It is a half-metal, with its gap in the majority spin. The crystal's carriers and moments are those of holes in its anions' p bands. A functional without exact exchange spreads such holes too far, and so can a hybrid on the same symmetric structure. A real crystal would probably trap them, on single anions or in bonds between two, and not be a magnetic metal."]}}